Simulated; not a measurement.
{"material": "Zn₀.₁₈₇₅Cd₀.₈₁₂₅Se/InP on InP(110)", "family": "junctions between semiconductors of different families", "design": {"substrate": "InP", "face": "110", "first": "Zn0.1875Cd0.8125Se", "second": "InP"}, "junction": "Zn₀.₁₈₇₅Cd₀.₈₁₂₅Se/InP on InP(110)", "substrate": "InP", "face": "110", "method": "VASP. Each layer is strained to the substrate's lattice and relaxed in r²SCAN+rVV10. Its band edges are HSE06's, plus the shift that spin–orbit coupling gives the valence edge in r²SCAN. A superlattice of the two, relaxed in r²SCAN, lines them up. An alloy's conduction edge is the centre of its lowest unfolded valley. Its valence edge comes from the centre of its cell's three top levels, split again by the standard three-band formula, with its parents' calculated splitting under this strain and the cell's own strength of spin–orbit coupling.", "check_against_measurements": {"summary": "Against 14 measured junctions between families, the barrier for holes missed by 0.38 eV on average and by up to 0.75. Ten have germanium or its tin alloy as one side, six of them from one laboratory, and all ten steps came out too large in size. Only two join a III–V to a II–VI, and both came out about 0.2 eV too small. The other two, with silicon and copper chloride, came out 0.6 eV too small, and silicon-rich layers were left out of these rules after that was seen. Ten were measured on (001), where the offset depends on the interface's make-up, and all were calculated on (110). Barriers for electrons missed by 0.34 on average, their changes were no better than predicting none, and the gaps weren't scored.", "properties": {"barrier for holes": {"bar": "missed, with values 0.38 eV off on average against a bar of 0.34, though its error in a change is 0.17 where predicting no change has 0.49", "least_change_taken_as_resolved": "0.65 eV"}}, "failed": {"barrier for electrons": "an error in a change of 0.34 eV, against a bar of 0.17 and 0.33 for predicting no change"}}, "limits": "The atoms are at rest and the interfaces abrupt. Each layer is taken as coherent and uniform, whether or not it could be grown so. This method's gaps are mostly too small, by up to about 0.3 eV in cubic III–V compounds, 0.5 in cubic II–VI ones and 0.9 in ZnO, so it can close a narrow gap that is really open. Real interfaces between families mix and dope each other, which is left out. Against the centre of the top levels in cells of 256 atoms, in r²SCAN without spin–orbit coupling, an alloy's valence edge was mostly within 0.04 eV, but up to 0.12 too low in alloys of very unlike anions, whose highest, partly localised level lay up to 0.18 above it. The small cell also mixes the valleys, so the conduction edge can lie 0.3 eV above the cell's lowest level, and is then uncertain by about 0.1.", "definition": "A barrier is the step in energy that a carrier meets in passing from the first layer into the second, as the mean of the superlattice's two interfaces. For electrons it is the second layer's conduction edge less the first's, and for holes the first layer's valence edge less the second's.", "barriers_eV": {"HSE06": {"electrons": 0.212, "holes": -0.355}, "HSE06 with spin–orbit coupling": {"electrons": 0.212, "holes": -0.287}}, "alignment_as_calculated": "of type II, with electrons in the first layer and holes in the second, whose edges lie 1.17 eV apart, though its smaller barrier is near enough to zero for the method's error to change the type", "first_layer": {"material": "Zn0.1875Cd0.8125Se", "cell": "one special quasirandom structure of 32 atoms", "unstrained_a_by_Vegards_law_A": 6.028, "mean_strain_in_plane_percent": -2.37, "strain_along_growth_axis_percent": 2.46, "mean_tensile_stress_in_plane_GPa": -1.8, "mean_bond_lengths_A": {"Cd–Se": 2.627, "Zn–Se": 2.453}, "band_gap_eV": {"HSE06": 1.555, "HSE06 with spin–orbit coupling": 1.46}, "HSE06_valleys_above_conduction_edge_eV": {"Γ": [0.0], "L": [1.92, 1.92, 1.58, 1.58], "X": [2.27, 2.27, 1.97], "Δ": [2.38, 2.38, 2.09]}, "splitting_of_top_two_valence_bands_from_its_parents_under_this_strain_eV": 0.12, "small_cells_own_highest_level_above_the_valence_edge_eV": 0.001, "structure_before_relaxing": {"cell_A": [[8.323, 0.0, 0.0], [0.0, 11.77, 0.0], [0.0, 0.0, 8.649]], "symbols": ["Zn", "Se", "Cd", "Se", "Cd", "Se", "Cd", "Se", "Zn", "Se", "Cd", "Se", "Cd", "Se", "Cd", "Se", "Cd", "Se", "Cd", "Se", "Cd", "Se", "Cd", "Se", "Zn", "Se", "Cd", "Se", "Cd", "Se", "Cd", "Se"], "positions_A": [[0.0, 0.0, 1.081], [0.0, 1.471, 3.243], [2.081, 2.942, 3.243], [2.081, 4.414, 1.081], [0.0, 0.0, 5.405], [0.0, 1.471, 7.568], [2.081, 2.942, 7.568], [2.081, 4.414, 5.405], [0.0, 5.885, 1.081], [0.0, 7.356, 3.243], [2.081, 8.828, 3.243], [2.081, 10.299, 1.081], [0.0, 5.885, 5.405], [0.0, 7.356, 7.568], [2.081, 8.828, 7.568], [2.081, 10.299, 5.405], [4.161, 0.0, 1.081], [4.161, 1.471, 3.243], [6.242, 2.942, 3.243], [6.242, 4.414, 1.081], [4.161, 0.0, 5.405], [4.161, 1.471, 7.568], [6.242, 2.942, 7.568], [6.242, 4.414, 5.405], [4.161, 5.885, 1.081], [4.161, 7.356, 3.243], [6.242, 8.828, 3.243], [6.242, 10.299, 1.081], [4.161, 5.885, 5.405], [4.161, 7.356, 7.568], [6.242, 8.828, 7.568], [6.242, 10.299, 5.405]]}, "structure_after_relaxing": {"cell_A": [[8.323, 0.0, 0.0], [0.0, 11.77, 0.0], [0.0, 0.0, 8.734]], "symbols": ["Zn", "Se", "Cd", "Se", "Cd", "Se", "Cd", "Se", "Zn", "Se", "Cd", "Se", "Cd", "Se", "Cd", "Se", "Cd", "Se", "Cd", "Se", "Cd", "Se", "Cd", "Se", "Zn", "Se", "Cd", "Se", "Cd", "Se", "Cd", "Se"], "positions_A": [[0.0, 0.021, 1.09], [0.0, 1.362, 3.148], [2.043, 3.012, 3.205], [2.081, 4.58, 1.092], [-0.0, 0.044, 5.458], [-0.0, 1.363, 7.768], [2.044, 3.012, 7.713], [2.07, 4.358, 5.459], [-0.0, 5.893, 1.092], [-0.0, 7.219, 3.15], [2.066, 8.826, 3.211], [1.976, 10.372, 1.092], [-0.0, 5.947, 5.459], [-0.0, 7.219, 7.768], [2.066, 8.827, 7.707], [2.075, 10.196, 5.459], [4.161, 0.043, 1.093], [4.161, 1.477, 3.277], [6.279, 3.012, 3.205], [6.242, 4.58, 1.092], [4.161, 0.019, 5.46], [4.161, 1.477, 7.642], [6.279, 3.012, 7.713], [6.252, 4.358, 5.459], [4.161, 5.901, 1.091], [4.161, 7.246, 3.147], [6.257, 8.826, 3.211], [6.347, 10.372, 1.092], [4.161, 5.939, 5.458], [4.161, 7.246, 7.77], [6.256, 8.827, 7.707], [6.247, 10.196, 5.459]]}}, "second_layer": {"material": "InP", "cell": "four atoms", "unstrained_a_by_Vegards_law_A": 5.885, "mean_strain_in_plane_percent": 0.0, "strain_along_growth_axis_percent": -0.0, "mean_tensile_stress_in_plane_GPa": -0.0, "mean_bond_lengths_A": {"In–P": 2.548}, "band_gap_eV": {"HSE06": 1.411, "HSE06 with spin–orbit coupling": 1.384}, "HSE06_valleys_above_conduction_edge_eV": {"Γ": [0.0], "L": [0.81, 0.81, 0.81, 0.81], "X": [0.97, 0.97, 0.97], "Δ": [1.04, 1.04, 1.04]}, "r2SCAN_splitting_of_top_two_valence_bands_eV": 0.0, "structure_before_relaxing": {"cell_A": [[4.161, 0.0, 0.0], [0.0, 5.885, 0.0], [0.0, 0.0, 4.161]], "symbols": ["In", "P", "In", "P"], "positions_A": [[0.0, 0.0, 1.04], [0.0, 1.471, 3.121], [2.081, 2.942, 3.121], [2.081, 4.414, 1.04]]}, "structure_after_relaxing": {"cell_A": [[4.161, 0.0, 0.0], [0.0, 5.885, 0.0], [0.0, 0.0, 4.161]], "symbols": ["In", "P", "In", "P"], "positions_A": [[0.0, 0.0, 1.04], [0.0, 1.471, 3.121], [2.081, 2.942, 3.121], [2.081, 4.414, 1.04]]}}, "superlattice_before_relaxing": {"cell_A": [[8.323, 0.0, 0.0], [0.0, 11.77, 0.0], [0.0, 0.0, 34.114]], "symbols": ["Zn", "Se", "Cd", "Se", "Cd", "Se", "Cd", "Se", "Zn", "Se", "Cd", "Se", "Cd", "Se", "Cd", "Se", "Cd", "Se", "Cd", "Se", "Cd", "Se", "Cd", "Se", "Zn", "Se", "Cd", "Se", "Cd", "Se", "Cd", "Se", "Zn", "Se", "Cd", "Se", "Cd", "Se", "Cd", "Se", "Zn", "Se", "Cd", "Se", "Cd", "Se", "Cd", "Se", "Cd", "Se", "Cd", "Se", "Cd", "Se", "Cd", "Se", "Zn", "Se", "Cd", "Se", "Cd", "Se", "Cd", "Se", "In", "P", "In", "P", "In", "P", "In", "P", "In", "P", "In", "P", "In", "P", "In", "P", "In", "P", "In", "P", "In", "P", "In", "P", "In", "P", "In", "P", "In", "P", "In", "P", "In", "P", "In", "P", "In", "P", "In", "P", "In", "P", "In", "P", "In", "P", "In", "P", "In", "P", "In", "P", "In", "P", "In", "P", "In", "P", "In", "P", "In", "P", "In", "P"], "positions_A": [[0.0, 0.021, 1.09], [0.0, 1.362, 3.148], [2.043, 3.012, 3.205], [2.081, 4.58, 1.092], [0.0, 0.044, 5.458], [0.0, 1.363, 7.768], [2.044, 3.012, 7.713], [2.07, 4.358, 5.459], [8.323, 5.893, 1.092], [0.0, 7.219, 3.15], [2.066, 8.826, 3.211], [1.976, 10.372, 1.092], [0.0, 5.947, 5.459], [0.0, 7.219, 7.768], [2.066, 8.827, 7.707], [2.075, 10.196, 5.459], [4.161, 0.043, 1.093], [4.161, 1.477, 3.277], [6.279, 3.012, 3.205], [6.242, 4.58, 1.092], [4.161, 0.019, 5.46], [4.161, 1.477, 7.642], [6.279, 3.012, 7.713], [6.252, 4.358, 5.459], [4.161, 5.901, 1.091], [4.161, 7.246, 3.147], [6.257, 8.826, 3.211], [6.347, 10.372, 1.092], [4.161, 5.939, 5.458], [4.161, 7.246, 7.77], [6.256, 8.827, 7.707], [6.247, 10.196, 5.459], [0.0, 0.021, 9.825], [0.0, 1.362, 11.882], [2.043, 3.012, 11.94], [2.081, 4.58, 9.826], [0.0, 0.044, 14.192], [0.0, 1.363, 16.502], [2.044, 3.012, 16.447], [2.07, 4.358, 14.194], [8.323, 5.893, 9.826], [0.0, 7.219, 11.885], [2.066, 8.826, 11.946], [1.976, 10.372, 9.826], [0.0, 5.947, 14.194], [0.0, 7.219, 16.502], [2.066, 8.827, 16.442], [2.075, 10.196, 14.194], [4.161, 0.043, 9.827], [4.161, 1.477, 12.012], [6.279, 3.012, 11.94], [6.242, 4.58, 9.826], [4.161, 0.019, 14.194], [4.161, 1.477, 16.376], [6.279, 3.012, 16.447], [6.252, 4.358, 14.194], [4.161, 5.901, 9.825], [4.161, 7.246, 11.881], [6.257, 8.826, 11.946], [6.347, 10.372, 9.827], [4.161, 5.939, 14.193], [4.161, 7.246, 16.504], [6.256, 8.827, 16.442], [6.247, 10.196, 14.194], [0.0, 0.0, 18.509], [0.0, 1.471, 20.59], [2.081, 2.942, 20.59], [2.081, 4.414, 18.509], [0.0, 0.0, 22.67], [0.0, 1.471, 24.751], [2.081, 2.942, 24.751], [2.081, 4.414, 22.67], [0.0, 0.0, 26.832], [0.0, 1.471, 28.912], [2.081, 2.942, 28.912], [2.081, 4.414, 26.832], [0.0, 0.0, 30.993], [0.0, 1.471, 33.074], [2.081, 2.942, 33.074], [2.081, 4.414, 30.993], [0.0, 5.885, 18.509], [0.0, 7.356, 20.59], [2.081, 8.828, 20.59], [2.081, 10.299, 18.509], [0.0, 5.885, 22.67], [0.0, 7.356, 24.751], [2.081, 8.828, 24.751], [2.081, 10.299, 22.67], [0.0, 5.885, 26.832], [0.0, 7.356, 28.912], [2.081, 8.828, 28.912], [2.081, 10.299, 26.832], [0.0, 5.885, 30.993], [0.0, 7.356, 33.074], [2.081, 8.828, 33.074], [2.081, 10.299, 30.993], [4.161, 0.0, 18.509], [4.161, 1.471, 20.59], [6.242, 2.942, 20.59], [6.242, 4.414, 18.509], [4.161, 0.0, 22.67], [4.161, 1.471, 24.751], [6.242, 2.942, 24.751], [6.242, 4.414, 22.67], [4.161, 0.0, 26.832], [4.161, 1.471, 28.912], [6.242, 2.942, 28.912], [6.242, 4.414, 26.832], [4.161, 0.0, 30.993], [4.161, 1.471, 33.074], [6.242, 2.942, 33.074], [6.242, 4.414, 30.993], [4.161, 5.885, 18.509], [4.161, 7.356, 20.59], [6.242, 8.828, 20.59], [6.242, 10.299, 18.509], [4.161, 5.885, 22.67], [4.161, 7.356, 24.751], [6.242, 8.828, 24.751], [6.242, 10.299, 22.67], [4.161, 5.885, 26.832], [4.161, 7.356, 28.912], [6.242, 8.828, 28.912], [6.242, 10.299, 26.832], [4.161, 5.885, 30.993], [4.161, 7.356, 33.074], [6.242, 8.828, 33.074], [6.242, 10.299, 30.993]]}, "superlattice_after_relaxing": {"cell_A": [[8.323, 0.0, 0.0], [0.0, 11.77, 0.0], [0.0, 0.0, 34.114]], "symbols": ["Zn", "Se", "Cd", "Se", "Cd", "Se", "Cd", "Se", "Zn", "Se", "Cd", "Se", "Cd", "Se", "Cd", "Se", "Cd", "Se", "Cd", "Se", "Cd", "Se", "Cd", "Se", "Zn", "Se", "Cd", "Se", "Cd", "Se", "Cd", "Se", "Zn", "Se", "Cd", "Se", "Cd", "Se", "Cd", "Se", "Zn", "Se", "Cd", "Se", "Cd", "Se", "Cd", "Se", "Cd", "Se", "Cd", "Se", "Cd", "Se", "Cd", "Se", "Zn", "Se", "Cd", "Se", "Cd", "Se", "Cd", "Se", "In", "P", "In", "P", "In", "P", "In", "P", "In", "P", "In", "P", "In", "P", "In", "P", "In", "P", "In", "P", "In", "P", "In", "P", "In", "P", "In", "P", "In", "P", "In", "P", "In", "P", "In", "P", "In", "P", "In", "P", "In", "P", "In", "P", "In", "P", "In", "P", "In", "P", "In", "P", "In", "P", "In", "P", "In", "P", "In", "P", "In", "P", "In", "P"], "positions_A": [[0.0, 0.073, 0.967], [0.0, 1.311, 3.103], [2.048, 2.961, 3.148], [2.081, 4.553, 1.028], [-0.0, -0.004, 5.406], [0.0, 1.316, 7.709], [2.047, 2.962, 7.661], [2.07, 4.303, 5.404], [8.323, 5.946, 0.945], [0.0, 7.151, 3.096], [2.063, 8.766, 3.17], [1.971, 10.344, 1.054], [-0.0, 5.893, 5.412], [-0.0, 7.168, 7.719], [2.065, 8.779, 7.659], [2.074, 10.146, 5.409], [4.161, 0.072, 0.979], [4.161, 1.414, 3.235], [6.274, 2.961, 3.148], [6.241, 4.553, 1.028], [4.161, -0.033, 5.423], [4.161, 1.421, 7.609], [6.276, 2.962, 7.661], [6.253, 4.303, 5.403], [4.161, 5.955, 0.966], [4.161, 7.185, 3.104], [6.259, 8.766, 3.17], [6.352, 10.344, 1.054], [4.161, 5.88, 5.411], [4.161, 7.199, 7.713], [6.257, 8.779, 7.659], [6.249, 10.146, 5.409], [0.0, -0.024, 9.761], [0.0, 1.328, 11.805], [2.051, 2.967, 11.901], [2.083, 4.528, 9.778], [0.0, -0.028, 14.081], [-0.0, 1.356, 16.354], [2.073, 3.006, 16.495], [2.075, 4.276, 14.178], [8.323, 5.842, 9.777], [-0.0, 7.153, 11.843], [2.063, 8.768, 11.9], [1.974, 10.32, 9.781], [0.0, 5.865, 14.145], [0.0, 7.269, 16.389], [2.083, 8.905, 16.49], [2.075, 10.136, 14.146], [4.161, -0.004, 9.801], [4.161, 1.423, 11.992], [6.272, 2.967, 11.901], [6.239, 4.528, 9.778], [4.161, -0.049, 14.169], [4.161, 1.373, 16.401], [6.25, 3.006, 16.495], [6.248, 4.276, 14.178], [4.161, 5.858, 9.763], [4.161, 7.193, 11.817], [6.26, 8.768, 11.9], [6.349, 10.32, 9.781], [4.161, 5.858, 14.104], [4.161, 7.259, 16.364], [6.24, 8.905, 16.49], [6.247, 10.136, 14.146], [-0.0, -0.021, 18.629], [-0.0, 1.536, 20.636], [2.08, 3.005, 20.636], [2.08, 4.446, 18.551], [-0.0, 0.054, 22.72], [-0.0, 1.522, 24.805], [2.079, 2.996, 24.797], [2.08, 4.469, 22.72], [-0.0, 0.05, 26.891], [-0.0, 1.506, 28.986], [2.081, 2.98, 28.946], [2.08, 4.464, 26.877], [0.0, 0.049, 31.092], [0.0, 1.474, 33.211], [2.058, 2.943, 33.022], [2.074, 4.475, 31.007], [-0.0, 5.865, 18.639], [-0.0, 7.422, 20.642], [2.081, 8.887, 20.635], [2.082, 10.332, 18.554], [-0.0, 5.939, 22.72], [-0.0, 7.407, 24.802], [2.08, 8.877, 24.799], [2.081, 10.351, 22.722], [-0.0, 5.936, 26.885], [-0.0, 7.416, 28.959], [2.084, 8.881, 28.954], [2.081, 10.35, 26.876], [-0.0, 5.944, 31.038], [0.0, 7.319, 33.174], [2.068, 8.768, 33.04], [2.081, 10.341, 31.045], [4.161, -0.018, 18.647], [4.161, 1.539, 20.646], [6.242, 3.005, 20.636], [6.243, 4.446, 18.551], [4.161, 0.052, 22.72], [4.161, 1.527, 24.794], [6.243, 2.996, 24.797], [6.243, 4.469, 22.72], [4.161, 0.049, 26.867], [4.161, 1.508, 28.949], [6.242, 2.98, 28.946], [6.243, 4.464, 26.877], [4.161, 0.05, 31.042], [4.161, 1.556, 33.08], [6.265, 2.943, 33.022], [6.248, 4.475, 31.007], [4.161, 5.866, 18.625], [4.161, 7.419, 20.636], [6.242, 8.887, 20.635], [6.24, 10.332, 18.554], [4.161, 5.939, 22.72], [4.161, 7.405, 24.807], [6.242, 8.877, 24.799], [6.242, 10.351, 22.722], [4.161, 5.935, 26.894], [4.161, 7.403, 28.981], [6.239, 8.881, 28.954], [6.241, 10.35, 26.876], [4.161, 5.939, 31.079], [4.161, 7.348, 33.206], [6.255, 8.768, 33.04], [6.242, 10.341, 31.045]]}, "run_times": ["r²SCAN+rVV10 relaxation of a strained layer in VASP, 2 runs (4 to 32 atoms): 53 to 1,490 s each on 16 vCPUs (AMD EPYC, Intel Xeon).", "r²SCAN and HSE06 levels of a strained layer in VASP, 2 runs (4 to 32 atoms): 90 to 3,008 s each on 16 vCPUs (AMD EPYC, Intel Xeon).", "r²SCAN levels of a strained layer, without and with spin–orbit coupling, in VASP, 2 runs (4 to 32 atoms): 52 to 1,083 s each on 16 vCPUs (AMD EPYC, Intel Xeon).", "r²SCAN relaxation of the superlattice in VASP (128 atoms): 3,284 s on 60 vCPUs (Intel Xeon)."]}